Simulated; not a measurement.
{"formula": "Pd2SbO6", "space_group": "P4_2/mnm", "property": "plasma frequency and Fermi velocity", "method": {"name": "r²SCAN", "program": "The DFT code and BoltzTraP2 26.3.1", "known_error": "In our tests on 28 metals, its plasma frequencies missed the measured ones by 13% in the median and were mostly too high, most of all in the magnets Fe and FeSn, at 1.7 and 2.6 times the measured."}, "notes": ["BoltzTraP2 interpolated the bands from 660 irreducible k-points. The sums over the Fermi surface are at 300 K, without spin–orbit coupling. The plasma frequency is Drude's, unscreened. All electrons are taken to have one mean free path λ, which isn't calculated. Correlations that make electrons heavier are left out."], "values": {"plasma_frequency_eV": 2.21, "rms_fermi_velocity_1e5_m_per_s": 3.23, "resistivity_times_mean_free_path_1e-16_ohm_m2": 33.6, "lowest_plasma_frequency_eV": 1.74, "highest_plasma_frequency_eV": 2.41, "resistivity_times_mean_free_path_along_best_axis_1e-16_ohm_m2": 28.6, "resistivity_times_mean_free_path_along_worst_axis_1e-16_ohm_m2": 51.2}, "structure": {"cell": {"a": 4.628, "c": 9.437}, "sites": [["Pd", "4e", 0, 0, 0.332], ["Sb", "2a", 0, 0, 0], ["O", "4f", 0.3072, 0.3072, 0], ["O", "8j", 0.3075, 0.3075, 0.335]], "relaxed_in": "r²SCAN", "starting_structure": "a calculated one from the Alexandria database"}, "ground_state": {"method": "r²SCAN", "program": "dft", "energy_above_hull_meV_per_atom": 0, "magnetic_order": "none"}, "notes_on_the_results": {"notes": ["The plasma frequency is 2.41 eV in the ab plane and 1.74 along c, with a root mean square of 2.21. On their own k-mesh, these sums have 0.20 states per eV and atom at the Fermi level.", "The resistivity times λ is 28.6 × 10⁻¹⁶ Ω m² in the ab plane and 51.2 along c, with a harmonic mean of 33.6."]}, "run_times": {"this_property": ["r²SCAN single point with band energies, 7 runs (18 atoms, 216 k-points): from 9 s (bands at 50 k-points) to 27 s (bands at 320 k-points) on 16 vCPUs (AMD EPYC), summing to 2.3 min.", "BoltzTraP2, band interpolation and Boltzmann transport, 4 runs (18 atoms, 4 bands): from 2 s (50 irreducible k-points) to 4 s (660 irreducible k-points) on 4 vCPUs (AMD EPYC), summing to 11 s.", "Together these used 38 vCPU-minutes."]}}